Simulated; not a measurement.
{"formula": "InAlN2", "space_group": "Pna2_1", "property": "barrier to an ion's migration", "of": {"ion": "N", "charge": -3, "mechanism": "vacancy", "path": "the easiest"}, "method": {"name": "HSE06 in a supercell, on paths from nudged elastic bands in the learned potential PET-MAD", "program": "The DFT code, with UPET 0.3.1 and ASE 3.30 for the paths", "known_error": "In our tests on 21 barriers of charged defects in insulators, nearly all of them vacancies, HSE06 missed the measured one by 0.16 eV on average and was too low in 17, where r²SCAN missed by 0.13 eV; none of those had a charge of over 2, for which supercells err more."}, "notes": ["The barrier is the least energy, above the lowest form of one isolated vacancy, at which the hops that were found join into an endless path. The energy to make the vacancy, its binding to other defects, and zero-point motion are left out.", "The potential's own figures come from structures that the learned potential PET-MAD relaxed and DFT didn't. The potential was trained on r²SCAN, and has no notion of charge.", "HSE06 samples the supercell's whole zone with one special k-point.", "An element's sites are numbered in the order in which the structure lists them.", "The search follows a limited number of forms and hops, and can miss a lower path.", "Fixed settings of the search for hops, unless a run says otherwise: BFGS relaxes the defect's forms to 0.015 eV/Å or for 150 steps, whichever comes first. Each hop is first relaxed halfway along, in up to 5 of the roomiest ways past the atoms in between. Only hops that may bear on a barrier, and a few more, get a band, by one of those ways. Another way gets one only if its middle lies below that band's top, so a lower way can be missed. A band starts with 5 to 9 images between its ends, and has springs of 1 eV/Å² and the improved tangent. FIRE moves it to 0.3 eV/Å or for 25 steps, and then, with its top image climbing and looser limits for the others, to 0.04 eV/Å or for 80 steps. A band that passes a resting place is split there. A top image that hasn't settled is then moved on its own, by BFGS. A hop is given up if its ends relax to other places, if over 0.12 eV/Å is left on its top image, or if an atom jumps over 2.2 Å between images. In a larger cell BFGS relaxes each form and saddle to 0.01 eV/Å or for 110 steps, with a saddle kept from moving along its band. Any band still running 120 minutes into the search is stopped, and so is any relaxation at 180 minutes.", "Fixed settings of DFT's correction of a hop: it takes up to 10 quasi-Newton steps, which start from the potential's force constants and move no atom over 0.2 Å. They end once the next is predicted to change the energy by under 0.02 eV, or 0.06 after the last that is allowed, and that change is added. A saddle whose first forces reach 0.15 eV/Å (rms) is also tested by a step off it, if any step is left. HSE06 takes its own such steps after the semilocal functional's, from that one's geometry and force constants wherever it has settled the cell.", "The remaining notes are on the crystal's structure and ground state.", "The gap in r²SCAN is typically 20 to 30% too narrow, by our tests."], "caution": "Some of these results are doubtful; see the notes after them.", "structure": {"cell": {"a": 5.714, "b": 6.646, "c": 5.359}, "sites": [["In", "4a", 0.0908, 0.1235, 0], ["Al", "4a", 0.0761, 0.6256, 0.0028], ["N", "4a", 0.0596, 0.6032, 0.3545], ["N", "4a", 0.1042, 0.147, 0.4061]], "relaxed_in": "r²SCAN", "starting_structure": "a calculated one from the Materials Project"}, "values": {"barrier_eV": 1.92, "path_crosses_the_crystal": "along c", "hops_calculated_in_DFT": [{"between": "N1 and N1", "length_Å": 3.09, "saddle_above_the_lowest_form_eV": 1.92}, {"between": "N2 and N1", "length_Å": 3.1, "saddle_above_the_lowest_form_eV": 1.93}, {"between": "N2 and N1", "length_Å": 3.05, "saddle_above_the_lowest_form_eV": 2.1}, {"between": "N2 and N2", "length_Å": 3.17, "direction": "in the ab plane", "saddle_above_the_lowest_form_eV": 2.2}, {"between": "N2 and N1", "length_Å": 3.07, "saddle_above_the_lowest_form_eV": 2.7}, {"between": "N2 and N1", "length_Å": 3.09, "saddle_above_the_lowest_form_eV": 2.84}], "energy_above_the_lowest_form_eV": {"N2": 0.0, "N1": 0.07}, "neighbours_of_the_moving_ion": {"at_the_limiting_saddle": "2 Al at 1.76 to 1.86 Å and 2 In at 2.58 to 2.75 Å", "nearest_other_atom_there": "N at 2.80 Å", "nearest_Al_there_had_they_not_moved": "1.52 to 1.78 Å", "nearest_Al_when_it_is_on_its_lattice_site": "2 at 1.89 Å"}, "by_the_learned_potential_alone": {"barrier_without_size_correction_eV": 3.03, "energies_along_the_limiting_hop_without_size_correction_eV": [0.03, 1.14, 1.78, 2.24, 3.03, 1.08, 0.01], "limiting_hop_bows_by_Å": 0.5}}, "ground_state": {"method": "r²SCAN", "program": "dft", "energy_above_hull_meV_per_atom": 14, "magnetic_order": "none"}, "notes_on_the_results": {"notes": ["The supercell has 64 atoms and repeats every 10.3 Å, with the crystal's lattice held. The vacancy is made by removing N³⁻, against a uniform background charge, so no polaron goes with it. A real vacancy may take a lower charge than that. The lattice is r²SCAN's, and HSE06's own could give another barrier. The potential has no notion of charge, so its own energies may be those of another charge.", "As the potential relaxes it in this supercell, without DFT, the vacancy is lowest at N1. It is 0.08 eV higher at N2.", "The potential's figures are counted from its own lowest form, which it puts 0.11 eV below the one that is lowest in HSE06.", "The barrier isn't corrected for the strain between the defect and its periodic copies, which is often worth 0.1 eV. The potential's correction, from a cell of 256 atoms (15.7 Å), wasn't applied, since the potential misses HSE06's energy for a form or saddle here by over 0.2 eV. By a sum over point charges, the charge's interaction with its copies makes the barrier too high by about 1.4 eV divided by the static permittivity, which wasn't calculated.", "For comparison, r²SCAN by the DFT code puts the limiting saddle 1.81 eV above the same form of the vacancy, in the same supercell, where HSE06 has 1.92.", "On the vacancy as r²SCAN had relaxed it, HSE06 found forces of 0.13 eV/Å (rms), and took 1 step, which moved atoms by up to 0.06 Å. On the saddle as r²SCAN had relaxed it, HSE06 found forces of 0.12 eV/Å (rms), and took 1 step, which moved atoms by up to 0.04 Å.", "Of 12 candidate hops, the potential has a finished band for 9. With no correction for the cell's size, it has the limiting hop's top at 3.03 eV. The lowest hops that this calculation left to the potential are one from N2 to N1, of 3.54 Å, with its top at 4.50 eV; one from N1 to N1, of 3.46 Å in the ab plane, at 4.53 eV; one from N2 to N1, of 3.52 Å, at 5.13 eV. Those with no finished band include one from N2 to N1, of 3.54 Å, whose roughly relaxed middle lies at 4.36 eV.", "HSE06's barrier was sought only for the easiest path. In the semilocal functional, the easiest path takes 1.81 eV, and joining hops into one network in all three directions takes 2.01 eV, by a calculation that rests partly on structures which only the potential relaxed.", "The saddle that limits the potential's easiest path in the larger cell lies there at 2.77 eV, against 3.03 eV in the supercell, so the cell's size may matter more than usual. The potential's own barrier is rough, as any over 3 eV is, since a potential learns few cells that are so squeezed.", "In the supercell the potential has 3.03 eV for the saddle that limits its own easiest path, and on the same structures, with no atom moved, a second potential, PET-OMat, has 2.70 eV."]}, "run_times": {"this_property": ["HSE06 single point, 18 runs: from 18 s (16 atoms, 36 k-points) to 38 s (63 atoms, 1 k-point, charged cell) on 16 vCPUs (AMD EPYC), summing to 8.9 min.", "r²SCAN single point, 51 runs: from 8 s (16 atoms, 36 k-points) to 26 s (63 atoms, 1 k-point, charged cell) on 4 vCPUs (AMD EPYC), summing to 13 min.", "The learned potential PET-MAD, relaxations and nudged elastic bands for a vacancy's hops, then single points of the smaller cell in PET-OMat (63 atoms, at least 9 paths, minima and saddles relaxed again with 255 atoms): 5.5 min on 16 vCPUs (AMD EPYC).", "The learned potential PET-MAD, finite-difference Hessian to precondition DFT's steps, 8 runs (63 atoms): 35 to 70 s each on 4 vCPUs, summing to 6.5 min.", "Together these used 5.1 vCPU-hours."]}}